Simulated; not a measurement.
{"material": "amorphous Si₇₉P₂₁ oxide", "nominal_atomic_percent": {"O": 67.79, "P": 6.76, "Si": 25.44}, "how_its_cells_were_made": "The learned potential PET-MAD-S 1.6 cooled 6 melts of about 99 atoms (starting temperature 4400 to 4500 K) at 96 to 99 K/ps, with its pressure corrected to DFT's, to 45% of their starting temperature, and then to 300 K in a few ps. VASP, in r²SCAN+rVV10 without spin, then relaxed each glass's atoms and volume at 0 K. Springs kept the hot anions from pairing. So fast a quench leaves more disorder than a real glass has, and the composition may really crystallise or unmix.", "cell": "Number 2 of 6. One cell's values scatter about the glass's.", "atoms_in_the_cell": {"O": 70, "P": 8, "Si": 25}, "structure": {"method": "A learned potential's quench, last relaxed in r²SCAN+rVV10 by our DFT code.", "cubic_cell_side_angstrom": 11.545, "positions_angstrom": {"O": [[6.55, 4.21, 1.72], [1.07, 10.7, 3.9], [0.83, 3.87, 4.69], [7.1, 9.15, 8.17], [9.56, 0.29, 4.54], [6.34, 1.37, 0.77], [8.05, 0.2, 9.48], [1.17, 9.06, 5.84], [5.58, 8.93, 3.6], [2.23, 2.1, 6.16], [1.32, 0.59, 10.75], [3.13, 10.21, 10.89], [7.62, 4.04, 4.03], [7.33, 2.38, 8.58], [5.39, 5.55, 6.27], [0.72, 5.66, 9.18], [6.03, 2.16, 3.21], [1.26, 4.64, 7.02], [6.33, 11.53, 7.51], [3.71, 7.17, 1.28], [10.55, 10.57, 6.67], [2.09, 3.62, 10.03], [9.45, 9.78, 9.4], [6.74, 4.22, 10.67], [5.31, 9.32, 6.2], [4.58, 9.78, 8.64], [1.88, 11.17, 1.51], [0.39, 6.99, 1.45], [10.8, 3.71, 8.36], [11.47, 8.45, 7.73], [2.25, 5.1, 1.64], [2.45, 6.02, 10.89], [7.01, 8.87, 1.42], [4.41, 4.87, 0.36], [8.04, 6.59, 4.44], [8.18, 9.14, 3.82], [1.39, 8.3, 3.48], [10.75, 5.99, 7.24], [9.93, 4.84, 4.9], [10.27, 7.64, 3.37], [0.81, 10.41, 8.76], [0.99, 1.45, 8.3], [7.79, 8.16, 10.56], [6.65, 11.13, 2.77], [5.21, 2.27, 10.07], [11.23, 4.71, 2.51], [10.49, 0.48, 9.66], [8.76, 0.91, 6.96], [11.36, 9.54, 1.88], [5.95, 3.06, 6.1], [3.03, 4.82, 5.34], [4.17, 7.18, 4.84], [5.06, 4.76, 3.76], [3.25, 9.59, 4.54], [1.0, 6.34, 5.12], [0.33, 4.83, 11.48], [3.72, 1.04, 0.32], [5.26, 8.62, 10.93], [6.47, 6.5, 0.45], [7.73, 4.86, 6.52], [11.01, 0.55, 2.32], [11.28, 1.48, 6.16], [5.92, 4.4, 8.3], [1.46, 11.27, 6.57], [9.18, 11.03, 0.08], [9.06, 7.47, 8.35], [8.46, 1.39, 2.36], [5.52, 11.22, 10.57], [10.31, 2.61, 3.66], [9.64, 8.02, 5.86]], "P": [[1.21, 1.24, 6.74], [1.5, 5.02, 5.5], [1.72, 9.42, 4.49], [3.29, 5.89, 0.73], [9.3, 11.14, 10.18], [6.24, 4.32, 6.77], [1.44, 4.87, 10.36], [11.54, 4.89, 7.96]], "Si": [[6.87, 1.1, 2.28], [4.6, 9.92, 10.26], [6.31, 3.27, 9.44], [6.08, 4.97, 0.4], [10.03, 0.42, 6.09], [6.6, 8.07, 0.09], [0.03, 8.09, 2.55], [6.25, 3.76, 3.24], [10.26, 7.55, 7.27], [8.34, 5.09, 4.99], [5.2, 1.12, 11.21], [6.89, 9.54, 2.88], [4.63, 8.73, 4.85], [0.63, 5.4, 1.44], [4.41, 5.59, 4.98], [7.59, 0.87, 8.06], [0.46, 9.95, 7.19], [2.52, 11.53, 0.08], [0.53, 10.92, 2.33], [8.3, 8.64, 9.13], [0.55, 0.32, 9.37], [10.94, 4.02, 3.94], [9.8, 1.18, 3.2], [9.03, 7.88, 4.37], [5.82, 9.97, 7.61]]}}, "density": {"method": "The volume that VASP's r²SCAN+rVV10 gave after the learned potential's quench.", "known_error": "It was 4% from the measured density (root mean square) in 45 oxide glasses and dense films.", "g_per_cm3": 2.23}, "thermal_conductivity": {"method": "Calculated by the harmonic theory of Allen and Feldman, in r²SCAN+rVV10 without spin, by our plane-wave PAW DFT code. That relaxed the cell's atoms again at its volume, to 0.003 eV/Å, and found its force constants by perturbation theory, at 500 eV and Γ. They were interpolated to 4×4×4 wavevectors, with the long-ranged forces of the Born charges. A mode's diffusivity sums its couplings to the others by the heat flux, and we gave that sum's delta function a Gaussian's standard deviation of 1.5 meV, which is four spacings of the lower half of the modes. The modes have Bose–Einstein statistics, and the structure is frozen at every temperature. Anharmonicity, the long free paths of sound waves, any electrons' heat and a film's interfaces are left out.", "known_error": "It usually reads low, and it failed its check on films. For about 55 bulk oxide glasses at room temperature, it gave a median 0.8 of the measured value, and 0.65 to 1.1 for eight in ten. About a quarter of those were measured as diffusivities, which we multiplied by our own heat capacities. For 19 oxide and nitride films the median was 0.8 too, but that range was 0.5 to 1.6, and it predicted the changes between one laboratory's films no better than assuming none. In–Zn and In–Ga–Zn oxides read 0.45 to 0.75, and no oxide of Hf or Zr could be checked. Other temperatures are nearly unchecked, and the cold values can be much lower still, as Si₃N₄'s was at 100 K.", "at_300_k_w_per_m_k": 0.89, "along_x_y_and_z_at_300_k_w_per_m_k": [0.871, 0.831, 0.968], "by_temperature_w_per_m_k": {"100 K": 0.466, "150 K": 0.633, "200 K": 0.747, "250 K": 0.829, "300 K": 0.89, "400 K": 0.975, "500 K": 1.03, "600 K": 1.06}}, "dielectric_response": {"method": "Perturbation theory in r²SCAN+rVV10 by our DFT code, on a shifted 2×2×2 mesh, with the ions' part from the harmonic modes at Γ. One soft mode can dominate that part in a cell.", "known_error": "These weren't themselves checked against measurements. In 356 oxide cells both constants were a median 2% above those of a method in VASP, whose static constant erred by about 25% against measured oxides. That one was 1.6 to 1.8 times too high for five of nine films with much La or Zr, and only 0.4 to 0.6 of the four highest measured constants, those of Nb₂O₅, SrTa₂O₆, LaLuO₃ and a bismuth borate.", "electronic_dielectric_constant": 2.15, "static_dielectric_constant": 3.94, "mean_born_charges_e": {"O": -1.56, "P": 3.31, "Si": 3.3}}, "run_times": ["r²SCAN+rVV10 relaxation, perturbation theory with a field and Allen–Feldman sums in our DFT code (103 atoms): 443 s on 16 vCPUs (AMD EPYC)."]}